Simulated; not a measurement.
{"formula": "La6IrIn2", "space_group": "P-62m", "property": "Mössbauer parameters", "of": {"nucleus": "193Ir"}, "method": {"name": "r²SCAN", "program": "dft", "known_error": "These runs use the DFT code's usual PAW data, as the ground state did."}, "notes": ["The hyperfine field rests on the calculated magnetic order, leaves out its orbital and dipolar parts, which can be as large, and isn't given as a value. It has hardly been tested at this nucleus, and may be several times off.", "Spin–orbit coupling is left out, which can move the gradients at and beside Ir and In. In our tests it moved some heavy elements' by next to nothing, and Bi's in Bi₂Se₃ by over half.", "The gradients are those of the magnetic state, whose order, uneven filling of the orbitals or slight distortion can give a site a gradient or an asymmetry that the structure's symmetry forbids."], "caution": "The crystal's structure or ground state is in some doubt; see the notes after the results.", "structure": {"cell": {"a": 9.153, "c": 3.985}, "sites": [["La", "3f", 0.4011, 0, 0], ["La", "3g", 0.7651, 0, 0.5], ["Ir", "1a", 0, 0, 0], ["In", "2d", "1/3", "2/3", 0.5]], "relaxed_in": "r²SCAN", "starting_structure": "a calculated one from the Alexandria database"}, "values": {"sites": {"Ir": {"isomer_shift_mm_per_s": 2.61, "quadrupole_splitting_mm_per_s": 5.46, "Vzz_1e21_V_per_m2": 35.4, "asymmetry": 0.03, "Vzz_axis": "along c", "contact_hyperfine_field_T": null}}}, "ground_state": {"method": "r²SCAN", "program": "dft", "energy_above_hull_meV_per_atom": 50, "magnetic_order": "ferrimagnetic", "kind_of_order_is_decided_in_this_method": false}, "notes_on_the_results": {"notes": ["The parameters are for atoms at rest. Velocities are for the γ ray of 73 keV. The splitting has the sign of eQVzz, for the ground level's tabulated quadrupole moment Q of +751 mb (Stone, IAEA, INDC(NDS)-0833, 2021).", "At Ir the calculation gives a contact hyperfine field of +9.2 T, counted as positive along the crystal's net spin moment.", "By Löwdin's projections in the DFT code, Ir's d orbitals hold 8.04 electrons, and dxy + dx²−y² − (dxz + dyz)/2 − dz² is −0.01, with z along the axis of Vzz. These counts move charge from anions to cations, so they compare only between sites with like neighbours, and to about 0.03 electron. A positive imbalance makes Vzz more positive, but uneven p orbitals, which aren't counted, often outweigh it.", "The isomer shift is against Ir metal, from the density at the nucleus by a straight line that is fitted to the measured shifts of 7 sites. So few sites make the known error itself unsure, and five of them are complex ions, which we calculated in salts of our own choice.", "The remaining notes are on the crystal's structure and ground state.", "The magnetic order is undecided, since the lowest states are too close to rank with confidence. DFT often gives a metal weak moments that the real one lacks, so this one's may not be real.", "In its magnetic order, a distortion shifts atoms by up to 0.04 Å, which is averaged out in the structure that is given."]}, "run_times": {"this_property": ["r²SCAN single point with electric field gradients (9 atoms, 1,440 k-points, spin-polarised): 14 min on 16 vCPUs (Intel Xeon).", "r²SCAN single point with electric field gradients on a coarser k-mesh as a check (9 atoms, 660 k-points, spin-polarised): 5.7 min on 16 vCPUs (Intel Xeon).", "r²SCAN single point, 2 runs (9 atoms, 432 k-points, spin-polarised): 1.7 to 2.9 min each on 16 vCPUs (AMD EPYC).", "Together these used 6.5 vCPU-hours."]}}